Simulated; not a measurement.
{"formula": "Ge2SeS", "space_group": "Pmc2_1", "property": "point defect", "of": {"defect": "V on Ge's site", "site": ["Ge", "2b", 0.5, 0.3558, 0.2485]}, "method": {"name": "r²SCAN+rVV10 supercell at one k-point, searched from several starting structures in PBEsol, corrected for its size, and set against HSE06's band edges", "program": "VASP 6.6.1, with our DFT code for the band edges and the permittivity, and pydefect 0.10.1 for the correction", "known_error": "Twenty-nine levels of Ti to Cu, nearly all in tetrahedral semiconductors, were 0.2 eV from measured ones on average, but both in gaps of over 3.5 eV were 0.8 too high; formation energies were 0.5 eV off for Schottky and Frenkel pairs, nearly all in halides, and a like calculation of neutral oxygen vacancies was 0.8 eV off."}, "notes": ["Charges from +3 to −3 were calculated, in a supercell of 48 atoms whose images lie 9.7 Å apart. There, at one mean-value k-point, away from Γ, VASP relaxed 40 defect structures with PBEsol, and then, with r²SCAN+rVV10, the best at each charge that the defect held. A relaxation stops, often at its first step in the second functional, once it is predicted to gain under 4 meV more in the first or 8 meV in the second, and that gain is counted. One that runs out of steps may have up to 50 meV left. The size correction (after Kumagai and Oba) uses a static permittivity of 17 to 22 by axis. Of two sites it is on the one that is lowest at a charge of +3, by 0.27 eV in PBEsol. Its other charges were started only there, and on another site its levels may differ.", "The remaining notes are on the crystal's structure and ground state.", "The gap in r²SCAN+rVV10 is typically 20 to 30% too narrow, by our tests."], "caution": "Some of these results are doubtful; see the notes after them.", "values": {"host_band_gap_eV": 1.55, "stable_charges": [1, 0, -2], "further_charges_may_be_stable": true, "transition_levels": [{"charges": "+1/0", "above_valence_band_eV": 0.15, "below_conduction_band_eV": 1.41}, {"charges": "0/-2", "above_valence_band_eV": 1.31, "below_conduction_band_eV": 0.24}], "formation_energy_with_fermi_level_at_valence_band_top_eV": {"+3": 2.15, "+2": 1.58, "+1": 1.31, "0": 1.46, "-1": 2.86, "-2": 4.08, "-3": 5.93}, "formation_energy_with_fermi_level_in_mid_gap_eV": 1.46, "growth_for_these_energies": {"favours_the_defect": "most", "chemical_potentials_from_elements_at_0_K_eV": {"V": -2.29, "Ge": 0.0}, "in_equilibrium_with": ["the phases into which the crystal would decompose, in its place", "elemental Ge", "solid GeSe from Alexandria", "solid V₃S₄ from the Materials Project"]}, "unpaired_electrons": {"+1": 2, "0": 3, "-2": 3}, "capture_of_a_carrier": {"charge_before": -2, "captures": "hole", "zero_phonon_line_eV": 1.22, "relaxation_energy_eV": 0.28, "mean_phonon_energy_meV": 17, "huang_rhys_factor": 16.0, "classical_barrier_to_nonradiative_capture_eV": 0.8, "emission_peak_if_radiative_eV": 0.94, "emission_width_at_300_K_eV": 0.29}}, "structure": {"cell": {"a": 3.703, "b": 4.499, "c": 10.748}, "sites": [["Ge", "2a", 0, 0.1086, 0], ["Ge", "2b", 0.5, 0.3558, 0.2485], ["Se", "2a", 0, 0.2617, 0.7685], ["S", "2b", 0.5, 0.2392, 0.4682]], "relaxed_in": "r²SCAN+rVV10", "starting_structure": "a calculated one from the Materials Project"}, "ground_state": {"method": "r²SCAN+rVV10", "program": "our DFT code", "energy_above_hull_meV_per_atom": 31, "magnetic_order": "none"}, "notes_on_the_results": {"notes": ["Aligned by the mean electrostatic potential, HSE06's valence-band top lies 0.11 eV below r²SCAN+rVV10's, and its conduction-band bottom 0.21 eV above r²SCAN+rVV10's, whose gap is 1.24 eV with the supercell's settings. Unless it is said below, a deep level stays put while those edges move, so its depth changes by that edge's shift.", "The level (0/−2) takes more than one electron at once, but there the charge −1 lies 0.09 eV higher, so near that a negative U isn't shown.", "At a charge of +1, with two unpaired electrons and 85% of the atoms' spin on one V, it has 1 S at 2.26 Å and 4 Se at 2.53 to 2.85 Å, where Ge had 1 S at 2.42 Å and 2 Se at 2.54 Å, and lies 0.6 Å off the site. At a charge of 0, with three unpaired electrons and 91% of the atoms' spin on one V, it has 1 S at 2.39 Å and 4 Se at 2.60 to 2.89 Å, where Ge had 1 S at 2.42 Å and 2 Se at 2.54 Å, and lies 0.4 Å off the site. At a charge of −2, with three unpaired electrons and 84% of the atoms' spin on one V, it has 2 Se at 2.54 Å, 2 Ge at 2.57 to 2.70 Å and 2 S at 2.60 to 2.62 Å, where Ge had 1 S at 2.42 Å and 2 Se at 2.54 Å, and lies 0.9 Å off the site.", "These energies put the crystal 31 meV per atom above its competing phases of other formulas, so it is taken as level with them, which narrows the chemical potentials' range or fixes them.", "At a charge of −2 the defect can capture a hole from the valence-band top, which frees 1.22 eV. The atoms then move, by 5.8 amu^½ Å in mass-weighted distance, and give 0.28 eV to phonons, so the emission peaks at 0.94 eV. By the forces that set off that motion, the phonons' mean energy is 17 meV, and so the Huang–Rhys factor is 16. That makes the band 0.16 eV wide at half its height in the cold, and 0.29 eV at 300 K. The two states' parabolas cross 0.80 eV up, which is the classical barrier to capture without light. Any error in HSE06's gap passes into these energies. This capture is at the level (−1/−2), 1.22 eV above the valence-band top and 0.33 eV below the conduction-band bottom. That isn't among the levels above, since the state at a charge of −1 misses being stable by 0.09 eV where it comes nearest. In that state, with two unpaired electrons and 80% of the atoms' spin on one V, it has 2 Se at 2.54 Å, 2 S at 2.60 Å and 2 Ge at 2.66 to 2.73 Å, where Ge had 1 S at 2.42 Å and 2 Se at 2.54 Å, and lies 0.9 Å off the site, and one S atom has moved 0.7 Å towards the defect's site. Stiff modes rule the phonons' mean energy, so the Huang–Rhys factor is a lower bound. This isn't the light of a transition within V's own d or f shells, which wasn't calculated. In our tests in GaN, this method's emission peaks were 0.15 to 0.9 eV too low.", "At a charge of −3 at least one starting structure didn't settle, or rearranged the whole cell, and is left out. Where V has a partly filled d or f shell, its levels are less sure, since r²SCAN misplaces such a shell. That near the conduction-band bottom, and at so high a charge, (0/−2) may not lie in the gap at all, given the error of the correction for the cell's size.", "At a charge of +2 and −3, where it isn't stable, the last carriers may be the band's own, which only so small a cell holds near the defect. Only the nearest neighbours are listed, so longer bonds may be left out."]}, "run_times": {"this_property": ["Our DFT code, r²SCAN single point, 2 runs (8 atoms): 10 s (60 k-points) and 10 s (210 k-points) on 4 vCPUs (Intel Xeon 6975P-C).", "Our DFT code, r²SCAN single point with band energies, 5 runs (8 atoms): from 6 s (60 k-points, bands at 10 k-points) to 17 s (60 k-points, bands at 84 k-points) on 4 vCPUs, summing to 50 s.", "Our DFT code, HSE06 single point with band energies (8 atoms, 96 k-points, bands at 4 k-points): 69 s on 16 vCPUs (AMD EPYC).", "Our DFT code, r²SCAN DFPT Γ-point phonons, permittivity and Born charges with their ground state (8 atoms, 120 k-points, 360-point k-mesh for the density and further k-points of its own for the field's response): 1.8 min on 16 vCPUs (AMD EPYC).", "pydefect, finite-size charge corrections, 46 runs: 2 to 4 s each on 4 vCPUs, summing to 1.9 min.", "Its runs, timed or not, include those on the perfect crystal, and any on an element, but not those behind its hull of competing phases."]}}